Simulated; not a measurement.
{"formula": "Ge3Ir2Te3", "space_group": "R-3", "property": "Mössbauer parameters", "of": {"nucleus": "193Ir"}, "method": {"name": "r²SCAN", "program": "dft", "known_error": "These runs use's own PAW data, which differ from the ground state's."}, "notes": ["Spin–orbit coupling is left out, which can move the gradients at and beside Ir and Te. In our tests it moved some heavy elements' by next to nothing, and Bi's in Bi₂Se₃ by over half."], "caution": "The crystal's structure or ground state is in some doubt; see the notes after the results.", "values": {"sites": {"Ir1": {"isomer_shift_mm_per_s": -0.24, "quadrupole_splitting_mm_per_s": -0.42, "Vzz_1e21_V_per_m2": -2.7, "asymmetry": 0, "Vzz_axis": "along c"}, "Ir2": {"isomer_shift_mm_per_s": -0.22, "quadrupole_splitting_mm_per_s": -0.33, "Vzz_1e21_V_per_m2": -2.05, "asymmetry": 0.57, "Vzz_axis": "at 69° to its shortest bond (to Ge)"}}, "mean_isomer_shift_mm_per_s": -0.22}, "structure": {"cell": {"a": 12.724, "c": 15.642}, "sites": [["Ge", "18f", 0.0012, 0.1643, 0.3399], ["Ge", "18f", 0.0555, 0.7858, 0.9452], ["Ir", "6c", 0, 0, 0.2576], ["Ir", "18f", 0.0015, 0.4972, 0.7454], ["Te", "18f", 0.0225, 0.1847, 0.8341], ["Te", "18f", 0.0515, 0.5972, 0.0982]], "relaxed_in": "r²SCAN", "starting_structure": "a calculated one from the Alexandria database"}, "ground_state": {"method": "r²SCAN", "program": "dft", "energy_above_hull_meV_per_atom": 0, "magnetic_order": "none"}, "notes_on_the_results": {"notes": ["The parameters are for atoms at rest. Velocities are for the γ ray of 73 keV. The splitting has the sign of eQVzz, for the ground level's tabulated quadrupole moment Q of +751 mb (Stone, IAEA, INDC(NDS)-0833, 2021). A site's number counts its element's sites in the structure's order.", "By Löwdin's projections in the DFT code, Ir1's d orbitals hold 8.10 electrons, and dxy + dx²−y² − (dxz + dyz)/2 − dz² is −0.05, with z along the axis of Vzz; Ir2's d orbitals hold 8.10 electrons, and dxy + dx²−y² − (dxz + dyz)/2 − dz² is −0.04, with z along the axis of Vzz. These counts move charge from anions to cations, so they compare only between sites with like neighbours, and to about 0.03 electron. A positive imbalance makes Vzz more positive, but uneven p orbitals, which aren't counted, often outweigh it.", "The isomer shift is against Ir metal, from the density at the nucleus by a straight line that is fitted to the measured shifts of 7 sites. So few sites make the known error itself unsure, and five of them are complex ions, which we calculated in salts of our own choice.", "The remaining notes are on the crystal's structure and ground state.", "Without spin–orbit coupling, a narrow gap in r²SCAN of a compound of Sb, Te, Hg or Tl can be too wide as well as too narrow."]}, "run_times": {"this_property": ["r²SCAN single point with electric field gradients (32 atoms, 54 k-points): 1.7 min on 4 vCPUs (Intel Xeon).", "r²SCAN single point (32 atoms, 54 k-points): 28 s on 16 vCPUs (AMD EPYC).", "Together these used 14 vCPU-minutes."]}}